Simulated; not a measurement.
{"formula": "K3Cr2P3S12", "space_group": "P2_1/c", "property": "the gap and the moments in a hybrid functional", "method": {"name": "a hybrid functional, starting from the crystal as relaxed in r²SCAN+rVV10", "program": "dft", "settings": {"hybrid": "PBE0"}, "run_in": "PBE0", "as_run": ["The DFT code calculated the crystal as relaxed in r²SCAN+rVV10, with no atom moved and in its magnetic order, in PBE0, which has 25% exact exchange at every range, with the rest of exchange and correlation from PBE."], "in_general": "Bands and any moments are made self-consistent in the hybrid from the ground state's magnetic order, with atoms held and without spin–orbit coupling. The less a crystal screens, the more exact exchange it needs. In our tests against 125 nonmagnetic solids' measured gaps, HSE06 was mostly nearer where PBE0 gave under 5 eV, which averaged 0.5 too wide. PBE0 was nearer above. Beyond 6.5 eV both fell short. The DFT code gives the levels and the moments, and our own scripts find the band edges among them."}, "notes": ["The DFT code calculated the crystal as relaxed in r²SCAN+rVV10, with no atom moved and in its magnetic order, in PBE0, which has 25% exact exchange at every range, with the rest of exchange and correlation from PBE."], "values": {"band_gap_by_PBE0_in_eV": 3.84}, "structure": {"cell": {"a": 9.711, "b": 11.987, "c": 19.288, "beta": 113.69}, "sites": [["K", "4e", 0.1938, 0.1324, 0.1998], ["K", "4e", 0.2786, 0.0723, 0.5455], ["K", "4e", 0.2996, 0.0742, 0.8813], ["Cr", "4e", 0.2394, 0.7249, 0.7911], ["Cr", "4e", 0.2261, 0.7169, 0.6028], ["P", "4e", 0.0268, 0.1801, 0.3522], ["P", "4e", 0.2471, 0.7444, 0.4491], ["P", "4e", 0.4867, 0.6216, 0.7468], ["S", "4e", 0.0621, 0.6553, 0.6667], ["S", "4e", 0.0571, 0.6262, 0.0719], ["S", "4e", 0.0845, 0.6117, 0.2527], ["S", "4e", 0.1156, 0.6492, 0.8669], ["S", "4e", 0.1202, 0.6299, 0.477], ["S", "4e", 0.2476, 0.1714, 0.3877], ["S", "4e", 0.2915, 0.1142, 0.7114], ["S", "4e", 0.3918, 0.6797, 0.4061], ["S", "4e", 0.3827, 0.553, 0.6405], ["S", "4e", 0.3741, 0.684, 0.0507], ["S", "4e", 0.3973, 0.7147, 0.2272], ["S", "4e", 0.3935, 0.5593, 0.8171]], "relaxed_in": "r²SCAN+rVV10", "starting_structure": "a measured one from the Crystallography Open Database"}, "notes_on_the_results": {"notes": ["Band gap (PBE0): 3.84 eV, indirect, from Γ to the zone-boundary point k = (0, 0.5, 0). At their nearest, the two edges' k-points lie 0.26 Å⁻¹ apart. The least direct gap is 3.85 eV, at the zone-boundary point k = (0, 0.5, 0). r²SCAN+rVV10's own gap is 2.15 eV, from the zone-boundary point k = (0.5, 0, 0) to the zone-boundary point k = (0, 0.5, 0), and its least direct gap is 2.17 eV. Here k is in the reciprocal axes of the conventional cell.", "Moments in PBE0: Cr1 2.81 (2.72 before), Cr2 2.80 (2.72 before) μB, with a net moment of 0.00 μB per formula unit."]}, "run_times": {"this_calculation": ["PBE0 single point with band energies (80 atoms, 4 k-points, bands at 2 k-points, spin-polarised): 4.1 min on 32 vCPUs (AMD EPYC)."]}}